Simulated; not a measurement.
{"formula": "SmZn3", "space_group": "Pnma", "property": "orbital make-up of the electronic states", "method": {"name": "r²SCAN, with Löwdin's projections of the states", "program": "our DFT code", "known_error": "In our tests on 61 crystals, our DFT code and VASP agreed within 0.05 eV on a centre and 1 point on a share nine times in ten, but another choice of orbitals often changes a share by 10 to 60% of itself, and typically moves a centre by 0.1 eV, or by 0.3 for an early metal's d and 0.7 for a metal's p."}, "notes": ["Our DFT code projects the states on free atoms' orbitals, made orthogonal by Löwdin's method, and our own script averages over energy, so counts and shares are approximate.", "A shell's centre is the mean energy of the middle 80% of its filled states, over all its element's atoms, and its marks are the means around their 10% and 90% points. Its count includes its share of the bonds, so a formally empty shell has one too.", "In our tests against measurement (in arXiv:1505.05245 and arXiv:2007.11150), r²SCAN put the d states of Zn and Cd 1.6 to 3.2 eV too high.", "Energies are from the Fermi level, and states are counted down to −17 eV. A shell may have gaps between its marks, so its centre is a mean and needn't be a level. Weight in a distant band can pull a mark far out, and the centre too.", "Densities of states are of both spins, and are converged to about 5%, except beside narrow peaks and in dips. Those at the Fermi level are averaged over about 0.1 eV, so beside a steep edge they take in its tail.", "The d shell of Sm is wide enough to take in part of the neighbours' states, so its weight in the filled states and at the Fermi level can be too high.", "The remaining notes are on the crystal's structure and ground state.", "Sm is calculated as trivalent, with its 4f electrons held in the core, so their moment and levels are left out. Its PAW file is pslibrary's, regenerated with an added f projector that was set by agreement with VASP."], "caution": "Some of these results are doubtful; see the notes after them.", "structure": {"cell": {"a": 6.689, "b": 4.429, "c": 10.096}, "sites": [["Sm", "4c", 0.218, 0.25, 0.1566], ["Zn", "4c", 0.0893, 0.25, 0.8521], ["Zn", "4c", 0.2751, 0.25, 0.4534], ["Zn", "4c", 0.4654, 0.25, 0.8928]], "relaxed_in": "r²SCAN", "starting_structure": "a calculated one from the Materials Project"}, "values": {"filled_shells": {"Sm 5d": {"electrons_per_atom": 3.0, "centre_eV": -1.91, "lower_mark_eV": -5.8, "upper_mark_eV": -0.2}, "Zn 3d": {"electrons_per_atom": 10.0, "centre_eV": -7.26, "lower_mark_eV": -7.7, "upper_mark_eV": -6.8}}, "states_at_the_fermi_level_per_eV_per_atom": 0.48, "mean_states_per_eV_per_atom_in_ranges_from_the_fermi_level": {"−1.5 to 0 eV": 0.54, "−0.3 to 0 eV": 0.66, "0 to 0.3 eV": 0.36, "0 to 1.5 eV": 0.35}, "shares_at_the_fermi_level_percent": {"Sm 5d": 56, "Zn 3d": 2, "the rest": 42}, "states_at_the_fermi_level_per_eV_per_atom_of_its_element": {"Sm 5d": 1.08, "Zn 3d": 0.01}}, "ground_state": {"method": "r²SCAN", "program": "our DFT code", "energy_above_hull_meV_per_atom": 0, "magnetic_order_without_4f_moments": "none"}, "notes_on_the_results": {"notes": ["Within 1.5 eV of the Fermi level the density of states, per eV and atom and averaged over about 0.1 eV, is highest (0.73) at −0.30 eV. It stays above half of that from −1.28 to +0.13 eV. Within 1.5 eV of the Fermi level it is lowest (0.24) at the lower end of that range.", "The rest of the states lies in shells that aren't named, such as most elements' outer s, or in no orbital, as between the atoms. At the Fermi level it is so large that the named shells are a poor description. Most metals' empty p shells aren't projected on, so their neighbours' counts and shares take in part of that weight."]}, "run_times": {"this_property": ["Our DFT code, r²SCAN single point with density of states (16 atoms, 192 k-points, 1,050-point k-mesh for the density of states): 59 s on 16 vCPUs (AMD EPYC)."]}}